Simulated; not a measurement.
{"formula": "FeVSe4", "space_group": "Cm", "property": "relaxed structure and formation energy", "method": {"name": "r²SCAN+rVV10", "program": "dft", "known_error": "On layered crystals in our tests, it missed measured formation enthalpies by 0.08 eV per atom and volumes by 1.9% on average. Its competing phases and elements may have used any of our builds. Put on one zero, their energies agreed within 0.13 meV per atom in nine of ten, but about one magnetic run in fifty ended in another state."}, "notes": ["A learned potential took the relaxation's first steps, and DFT finished it. No distortion of lower symmetry was looked for, except any that an order of spins or orbitals brings, so the crystal may be unstable against one.", "The hull is built from a list of measured and predicted phases of these elements, in the same method. Most of those were relaxed by a learned potential and then loosely by DFT, which in a few left the potential's cell as it was.", "In our tests the cohesive energies of 22 transition metals missed by 0.4 eV per atom on average, and a compound carries its elements' errors in proportion.", "The states at the Fermi level are averaged over about 0.1 eV.", "A label such as Se1 counts that element's sites, in the structure's order.", "The formation energy is relative to ferromagnetic bcc Fe, bcc V and trigonal Se.", "Our list of phases has no other structure of this formula, so none was compared.", "Without a U, r²SCAN+rVV10 can turn an insulating sulfide or selenide with moments into a metal, as r²SCAN did GaV₄S₈ in our tests, though most such metals had no gap in HSE06 either.", "r²SCAN+rVV10 can give a metal moments that are too large, or that the real one lacks, and can choose the wrong order."], "caution": "Some of these results are doubtful; see the notes after them.", "structure": {"cell": {"a": 12.999, "b": 3.359, "c": 5.803, "beta": 112.02}, "sites": [["Fe", "2a", 0, 0, 0], ["V", "2a", 0.4899, 0, 0.5878], ["Se", "2a", 0.1, 0, 0.4524], ["Se", "2a", 0.3926, 0, 0.1125], ["Se", "2a", 0.6322, 0, 0.987], ["Se", "2a", 0.8555, 0, 0.5949]], "relaxed_in": "r²SCAN+rVV10", "before_relaxation": {"source": "a guess, made by putting other elements into another crystal's structure, and relaxing or resizing it with learned potentials", "space_group": "Cm", "cell": {"a": 13.89, "b": 3.372, "c": 5.943, "beta": 101.42}, "sites": [["Fe", "2a", 0, 0, 0], ["V", "2a", 0.4958, 0, 0.5592], ["Se", "2a", 0.0985, 0, 0.3964], ["Se", "2a", 0.4012, 0, 0.1434], ["Se", "2a", 0.6142, 0, 0.9158], ["Se", "2a", 0.8785, 0, 0.6458]]}}, "values": {"formation_energy_eV_per_atom": -0.553, "energy_above_hull_meV_per_atom": 45, "cohesive_energy_eV_per_atom": 4.0, "band_gap_eV": 0.0, "states_at_fermi_level_per_eV_per_atom": 0.28, "unenhanced_sommerfeld_coefficient_mJ_per_K2_per_mol_of_atoms": 0.66, "density_g_per_cm3": 5.98, "volume_Å3_per_atom": 19.58, "magnetic_order": "ferrimagnetic", "kind_of_order_is_decided_in_this_method": false, "net_moment_μB_per_formula_unit": 0.87, "dimensions_of_bonding": 2, "is_polar": true, "nearest_neighbours_Å": {"V–Se": 2.36, "Fe–Se": 2.4}, "neighbours": {"Fe": "6 Se (1 at 2.40, 4 at 2.42 and 1 at 2.45 Å) and 2 V at 2.89 Å [FeSe₆ octahedron, angles 81 to 106°]", "V": "6 Se at 2.36 to 2.57 Å and 2 Fe at 2.89 Å [VSe₆ octahedron, angles 77 to 107°]", "Se1": "1 Fe at 2.45 Å and 2 V at 2.52 Å", "Se2": "2 Fe at 2.42 Å and 1 V at 2.57 Å", "Se3": "1 V at 2.36 Å and 2 Fe at 2.42 Å", "Se4": "1 Fe at 2.40 Å and 2 V at 2.43 Å"}, "shortest_distances_of_other_pairs_Å": {"Fe–Fe": 3.36, "V–V": 3.36}, "lowest_mixture_of_other_formulas": [{"formula": "FeSe2", "space_group": "Pnnm", "share_of_atoms": 0.5, "formation_energy_eV_per_atom": -0.341, "structure_is_from": "the Materials Project"}, {"formula": "V5Se8", "space_group": "C2/m", "share_of_atoms": 0.374, "formation_energy_eV_per_atom": -0.987, "structure_is_from": "the Materials Project"}, {"formula": "V2Se9", "space_group": "C2/c", "share_of_atoms": 0.126, "formation_energy_eV_per_atom": -0.471, "structure_is_from": "the Materials Project"}], "energy_above_that_mixture_meV_per_atom": 45}, "notes_on_the_results": {"notes": ["Through its 6 Se, Fe shares edges with 2 Fe and 4 V. Through its 6 Se, V shares edges with 4 Fe and 2 V.", "The strongest bonds, judged by their lengths, form layers, and the shortest contact between those is Se–Se at 3.53 Å.", "The magnetic order is undecided, since the lowest states are too close to rank with confidence.", "It has no gap, as the valence and conduction bands overlap, by at least 0.49 eV."]}, "run_times": {"relaxation_and_ground_state": ["The learned potential PET-OMat, first guess at the structure, which DFT may not use (6 atoms): 12 s on 4 vCPUs (Intel Xeon).", "r²SCAN+rVV10 single point (6 atoms, 80 k-points, spin-polarised): 3.7 min on 4 vCPUs (AMD EPYC).", "r²SCAN+rVV10 single point, 4 runs (12 atoms, spin-polarised, light settings): from 48 s (225 k-points) to 4.0 min (216 k-points) on 16 vCPUs (AMD EPYC), summing to 7.4 min.", "r²SCAN+rVV10 relaxation, 9 runs (spin-polarised): from 14 s (6 atoms, 336 k-points, 2 steps) to 2.5 min (6 atoms, 756 k-points, 14 steps) on 16 vCPUs (AMD EPYC), summing to 10 min.", "r²SCAN+rVV10 single point (6 atoms, 392 k-points, light settings): 16 s on 4 vCPUs (AMD EPYC).", "r²SCAN+rVV10 single point, 27 runs (spin-polarised, light settings): from 11 s (6 atoms, 392 k-points) to 89 s (24 atoms, 120 k-points) on 16 vCPUs (AMD EPYC), summing to 10 min.", "r²SCAN+rVV10 single point with band energies, 3 runs (6 atoms, 864 k-points, spin-polarised): from 29 s (bands at 19 k-points) to 45 s (bands at 497 k-points) on 16 vCPUs (AMD EPYC), summing to 1.8 min.", "Together these used 8.3 vCPU-hours."]}}